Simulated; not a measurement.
{"formula": "Sc2SnGe", "space_group": "P2_1/m", "property": "Bader charges", "method": {"name": "r²SCAN, with Bader's analysis of the density", "program": "our DFT code", "known_error": "In our tests on over 100 crystals, our DFT code's and VASP's mean charges of an element differed by 0.01 e in the median, and by about 0.3 e at most, in perchlorates, where our DFT code's match a calculation with all the electrons."}, "notes": ["A Bader charge is not an oxidation state: in a salt it's usually smaller, and in an alloy it also counts how the atoms share the space.", "Our own script averages the atoms' charges, and gives any maximum of the density on a bond between two like atoms of a non-metal or metalloid to those atoms.", "Electrons between the atoms, as in an electride, count as an atom's unless the density has a maximum there.", "The values leave out spin–orbit coupling."], "values": {"mean_charges_e": {"Sc": 1.46, "Sn": -1.31, "Ge": -1.61}, "mean_basin_volumes_Å3": {"Sc": 12.6, "Sn": 32.2, "Ge": 28.3}}, "structure": {"cell": {"a": 5.678, "b": 3.911, "c": 8.12, "beta": 108.23}, "sites": [["Sc", "2e", 0.1804, 0.25, 0.4213], ["Sc", "2e", 0.7208, 0.25, 0.9437], ["Sn", "2e", 0.6055, 0.25, 0.2959], ["Ge", "2e", 0.106, 0.25, 0.7992]], "relaxed_in": "r²SCAN", "starting_structure": "a calculated one from the Alexandria database"}, "ground_state": {"method": "r²SCAN", "program": "our DFT code", "energy_above_hull_meV_per_atom": 40, "magnetic_order": "none"}, "run_times": {"this_property": ["Our DFT code, r²SCAN single point with Bader charges (8 atoms, 560 k-points): 12 s on 16 vCPUs (AMD EPYC)."]}}